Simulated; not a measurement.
{"formula": "Na4O(CO3)", "space_group": "P1", "property": "Bader charges", "method": {"name": "r²SCAN, with Bader's analysis of the density", "program": "our DFT code", "known_error": "In our tests on over 100 crystals, our DFT code's and VASP's mean charges of an element differed by 0.01 e in the median, and by about 0.3 e at most, in perchlorates, where our DFT code's match a calculation with all the electrons."}, "notes": ["Sites are numbered by element in the order of the structure's list, and are given only where an element's atoms differ by 0.05 e or more.", "A Bader charge is not an oxidation state: in a salt it's usually smaller, and in an alloy it also counts how the atoms share the space.", "Our own script averages the atoms' charges, and gives any maximum of the density on a bond between two like atoms of a non-metal or metalloid to those atoms.", "The remaining notes are on the crystal's structure and ground state.", "The gap in r²SCAN is typically 20 to 30% too narrow, by our tests."], "caution": "The crystal's structure or ground state is in some doubt; see the notes after the results.", "values": {"mean_charges_e": {"Na": 0.86, "C": 2.31, "O": -1.44}, "charges_of_unlike_sites_e": {"O1": -1.62, "O2": -1.38, "O3": -1.38, "O4": -1.37}, "mean_basin_volumes_Å3": {"Na": 9.8, "C": 3.3, "O": 20.9}}, "structure": {"cell": {"a": 3.602, "b": 5.579, "c": 6.472, "alpha": 88.29, "beta": 81.78, "gamma": 79.68}, "sites": [["Na", "1a", 0, 0, 0], ["Na", "1a", 0.118, 0.3521, 0.376], ["Na", "1a", 0.4561, 0.425, 0.7805], ["Na", "1a", 0.631, -0.027, 0.5773], ["C", "1a", 0.4517, 0.7372, 0.248], ["O", "1a", 0.0395, 0.1863, 0.6996], ["O", "1a", 0.5363, 0.6225, 0.4161], ["O", "1a", 0.4622, -0.0311, 0.2293], ["O", "1a", 0.3495, 0.6248, 0.1009]], "relaxed_in": "r²SCAN", "starting_structure": "a calculated one from the Alexandria database"}, "ground_state": {"method": "r²SCAN", "program": "our DFT code", "energy_above_hull_meV_per_atom": 50, "magnetic_order": "none"}, "notes_on_the_results": {"notes": ["The remaining notes are on the crystal's structure and ground state.", "The crystal's relaxation moved far from the starting structure."]}, "run_times": {"this_property": ["Our DFT code, r²SCAN single point with Bader charges (9 atoms, 300 k-points): 15 s on 16 vCPUs (Intel Xeon)."]}}